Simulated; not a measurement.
{"formula": "GdNi4Si", "space_group": "Cmmm", "property": "relaxed structure and formation energy", "method": {"name": "r²SCAN", "program": "dft", "known_error": "On alloys and other crystals with few anions or none in our tests, it missed measured formation enthalpies by 0.05 eV per atom and volumes by 1.5% on average. Its competing phases and elements may have used one too. Put on one zero, their energies agreed within 0.13 meV per atom in nine of ten, but about one magnetic run in fifty ended in another state."}, "notes": ["A learned potential took the relaxation's first steps, and DFT finished it. No distortion of lower symmetry was looked for, except any that an order of spins or orbitals brings, so the crystal may be unstable against one.", "The hull is built from a list of measured and predicted phases of these elements, in the same method. Most of those were relaxed by a learned potential and then loosely by DFT, which in a few left the potential's cell as it was.", "In our tests the cohesive energies of 22 transition metals missed by 0.4 eV per atom on average, and a compound carries its elements' errors in proportion.", "The states at the Fermi level are averaged over about 0.1 eV.", "A label such as Ni1 counts that element's sites, in the structure's order.", "The formation energy is relative to ferromagnetic hcp Gd, ferromagnetic fcc Ni and diamond Si.", "Our list of phases has no other structure of this formula, so none was compared.", "r²SCAN can choose the wrong magnetic order in a metal."], "caution": "Some of these results are doubtful; see the notes after them.", "structure": {"cell": {"a": 5.053, "b": 8.139, "c": 3.919}, "sites": [["Gd", "2a", 0, 0, 0], ["Ni", "4f", 0.25, 0.25, 0.5], ["Ni", "4i", 0, 0.3414, 0], ["Si", "2c", 0.5, 0, 0.5]], "relaxed_in": "r²SCAN", "before_relaxation": {"source": "a calculated one from the Open Quantum Materials Database", "space_group": "Cmmm", "cell": {"a": 5.074, "b": 8.178, "c": 3.947}, "sites": [["Gd", "2a", 0, 0, 0], ["Ni", "4f", 0.25, 0.25, 0.5], ["Ni", "4i", 0, 0.3407, 0], ["Si", "2c", 0.5, 0, 0.5]]}}, "values": {"formation_energy_eV_per_atom": -0.559, "energy_above_hull_meV_per_atom": 0, "cohesive_energy_eV_per_atom": 5.11, "band_gap_eV": 0.0, "states_at_fermi_level_per_eV_per_atom": 0.6, "unenhanced_sommerfeld_coefficient_mJ_per_K2_per_mol_of_atoms": 1.42, "density_g_per_cm3": 8.66, "volume_Å3_per_atom": 13.43, "magnetic_order": "ferromagnetic", "kind_of_order_is_decided_in_this_method": false, "net_moment_μB_per_formula_unit": 7.1, "dimensions_of_bonding": 3, "is_polar": false, "nearest_neighbours_Å": {"Ni–Si": 2.35, "Gd–Ni": 2.78}, "neighbours": {"Gd": "14 Ni (2 at 2.78, 4 at 2.84 and 8 at 3.09 Å) and 4 Si at 3.20 Å", "Ni1": "2 Si at 2.39 Å, 6 Ni (4 at 2.45 and 2 at 2.53 Å) and 4 Gd at 3.09 Å", "Ni2": "2 Si at 2.35 Å, 7 Ni (4 at 2.45, 1 at 2.58 and 2 at 2.93 Å) and 3 Gd (1 at 2.78 and 2 at 2.84 Å)", "Si": "8 Ni (4 at 2.35 and 4 at 2.39 Å) and 4 Gd at 3.20 Å [icosahedron]"}, "shortest_distances_of_other_pairs_Å": {"Gd–Gd": 3.92, "Si–Si": 3.92}, "lowest_mixture_of_other_formulas": [{"formula": "GdNi3Si2", "space_group": "C2/m", "share_of_atoms": 0.4, "formation_energy_eV_per_atom": -0.74, "structure_is_by_analogy": true}, {"formula": "Gd5Ni19", "space_group": "R-3m", "share_of_atoms": 0.4, "formation_energy_eV_per_atom": -0.302, "structure_is_by_analogy": true}, {"formula": "GdNi9Si2", "space_group": "I4_1/amd", "share_of_atoms": 0.2, "formation_energy_eV_per_atom": -0.448, "structure_is_by_analogy": true}], "energy_above_that_mixture_meV_per_atom": -52}, "measured": ["Measured: saturation moment per atom 1.2 μB (powder, 5 K, magnetisation in 50 kOe)."], "notes_on_the_results": {"notes": ["The relaxed crystal is itself among the listed phases, one built by analogy with a form of TbNi₄Si.", "The magnetic order is undecided, since the lowest states are too close to rank with confidence."]}, "run_times": {"relaxation_and_ground_state": ["r²SCAN single point, 6 runs (6 atoms, spin-polarised): from 10 s (120 k-points) to 38 s (1,152 k-points) on 4 vCPUs (AMD EPYC), summing to 2.2 min.", "r²SCAN single point, 6 runs (12 atoms, spin-polarised): from 10 s (288 k-points, light settings) to 20 s (576 k-points) on 16 vCPUs (AMD EPYC), summing to 82 s.", "r²SCAN relaxation (6 atoms, 504 k-points, spin-polarised, 5 steps): 14 s on 16 vCPUs (AMD EPYC).", "r²SCAN single point with band energies (6 atoms, 1,152 k-points, bands at 428 k-points, spin-polarised): 16 s on 16 vCPUs (AMD EPYC).", "Together these used 39 vCPU-minutes."]}}